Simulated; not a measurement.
{"formula": "BaCuP", "space_group": "P-6m2", "property": "lattice thermal conductivity", "of": {"temperature_K": 300}, "method": {"name": "the phonons' Boltzmann equation with three-phonon, four-phonon and isotope scattering, and wave-like tunnelling between branches, on forces from r²SCAN", "program": "The DFT code, phono3py 4.13 and FourPhonon 1.3, with our own scripts for the force constants", "known_error": "In our test of r²SCAN near 300 K on 44 crystals that are bonded in three dimensions, it lay typically 13% above single crystals' measured values and 50% above polycrystals', and one in ten was off by a factor of 2."}, "notes": ["The crystal is taken as perfectly ordered, and any mixing of its elements on one kind of site, as in a solid solution, would usually lower the conductivity, and greatly if their masses differ widely.", "The conductivity is a mean over directions, for the perfect lattice as it is at 0 K, whether or not that survives to this temperature.", "The force constants were fitted to the forces in 96 randomly displaced supercells, without the long-range forces of Born charges, for which the crystal's gap in r²SCAN is too narrow.", "The strongest bonds set the cubic forces' share, which says little of a loosely held atom.", "The carriers' medians are weighted by the heat that each mode carries, and that of the free path needn't be the product of the other two. These medians follow whichever modes still carry the heat, so more scattering can raise them.", "Branches are counted from the lowest at each wavevector.", "The phonons' mesh has 6,137 wavevectors, and a listed mode's share of the heat is that of all its equivalent wavevectors together. The modes nearest Γ also stand for the longer waves that the mesh misses, so their shares, and those of the lowest frequencies, depend on the mesh.", "Tunnelling between branches is in the conductivity, and is left out of the shares of the heat and of the medians.", "The grains' walls are taken to scatter every phonon. The values by axis within one grain include tunnelling.", "Wavevectors q are in the reciprocal axes of the conventional cell."], "caution": "The crystal's structure or ground state is in some doubt; see the notes after the results.", "structure": {"cell": {"a": 4.176, "c": 4.614}, "sites": [["Ba", "1a", 0, 0, 0], ["Cu", "1d", "1/3", "2/3", 0.5], ["P", "1f", "2/3", "1/3", 0.5]], "relaxed_in": "r²SCAN", "starting_structure": "a calculated one from the Open Quantum Materials Database"}, "values": {"conductivity_W_per_m_K": 4.3, "conductivity_by_axis_W_per_m_K": {"a": 3.7, "b": 3.7, "c": 5.6}, "isotopically_pure_conductivity_W_per_m_K": 4.4, "conductivity_in_100_nm_grains_W_per_m_K": 2.9, "conductivity_by_axis_within_one_100_nm_grain_W_per_m_K": {"a": 2.5, "b": 2.5, "c": 3.6}, "frequency_below_which_heat_is_carried_in_100_nm_grains_cm-1": {"50%": 67, "90%": 123}, "percent_of_heat_by_the_lowest_three_branches_in_100_nm_grains": 84, "lattice_thermal_diffusivity_mm2_per_s": 2.5, "isochoric_heat_capacity_MJ_per_m3_K": 1.7, "heat_carriers": {"median_free_path_nm": 40, "median_speed_km_per_s": 2.4, "median_lifetime_ps": 14, "percent_of_heat_capacity_that_carries_half_the_heat": 1.5}, "frequency_below_which_heat_is_carried_cm-1": {"50%": 53, "90%": 107}, "percent_of_heat_by_frequency_cm-1": {"0 to 20": 14, "20 to 40": 17, "40 to 60": 26, "60 to 80": 17, "80 to 100": 14, "100 to 120": 5, "120 to 140": 3, "over 140": 4}, "percent_of_heat_by_branch": {"1": 24, "2": 27, "3": 39, "4": 2, "5": 5, "6": 1, "7 to 9": 4}, "modes_that_carry_the_most_heat": [{"branch": 3, "at": "q = (0, 0, 1/17)", "equivalent_wavevectors": 2, "frequency_cm-1": 20, "speed_km_per_s": 4.6, "lifetime_ps": 250, "percent_of_heat": 4.0}, {"branch": 2, "at": "q = (1/19, 0, 1/17)", "equivalent_wavevectors": 12, "frequency_cm-1": 18, "speed_km_per_s": 2.7, "lifetime_ps": 110, "percent_of_heat": 3.3}, {"branch": 3, "at": "q = (1/19, 0, 1/17)", "equivalent_wavevectors": 12, "frequency_cm-1": 29, "speed_km_per_s": 4.3, "lifetime_ps": 32, "percent_of_heat": 2.6}, {"branch": 2, "at": "q = (1/19, 0, 0)", "equivalent_wavevectors": 6, "frequency_cm-1": 14, "speed_km_per_s": 2.8, "lifetime_ps": 110, "percent_of_heat": 2.1}, {"branch": 3, "at": "q = (1/19, 0, 0)", "equivalent_wavevectors": 6, "frequency_cm-1": 23, "speed_km_per_s": 4.6, "lifetime_ps": 34, "percent_of_heat": 1.9}, {"branch": 3, "at": "q = (1/19, 0, 2/17)", "equivalent_wavevectors": 12, "frequency_cm-1": 43, "speed_km_per_s": 4.2, "lifetime_ps": 30, "percent_of_heat": 1.8}, {"branch": 1, "at": "q = (1/19, 0, 0)", "equivalent_wavevectors": 6, "frequency_cm-1": 12, "speed_km_per_s": 2.5, "lifetime_ps": 110, "percent_of_heat": 1.7}, {"branch": 1, "at": "q = (1/19, 0, 1/17)", "equivalent_wavevectors": 12, "frequency_cm-1": 18, "speed_km_per_s": 2.7, "lifetime_ps": 48, "percent_of_heat": 1.4}], "heat_capacity_weighted_anharmonic_linewidth_percent_of_frequency": 2.7, "cubic_forces_at_classical_thermal_displacements_percent_of_harmonic": 20, "four_phonon_percent_of_heat_carrying_phonons_scattering": 6, "tunnelling_percent_of_conductivity": 1}, "ground_state": {"method": "r²SCAN", "program": "dft", "energy_above_hull_meV_per_atom": 0, "magnetic_order": "none"}, "notes_on_the_results": {"notes": ["The conductivity would be 7% higher without four-phonon scattering, and unchanged in the relaxation-time approximation.", "Our own correction for the longest sound waves, which phono3py's mesh samples poorly, gives 8% of the conductivity.", "By the fitted force constants, the lowest optical mode at Γ is 110 cm⁻¹, moving the atoms mostly perpendicular to c, with 53% of its kinetic energy on Cu and 39% on Ba; and the lowest mode of the waves that double the cell, at M, is 70 cm⁻¹, moving the atoms mostly perpendicular to c, with 95% of its kinetic energy on Ba. A mode can be low because its atoms are heavy, so these shares needn't show which atom is held most loosely.", "A separate calculation of its harmonic spectrum, by frozen waves, found no imaginary mode at its own wavevectors.", "The remaining notes are on the crystal's structure and ground state.", "In r²SCAN, a gap as narrow as this crystal's is often half the real one, or less."]}, "run_times": {"this_property": ["Drawing of randomly displaced supercells: 1 s on 4 vCPUs (AMD EPYC).", "r²SCAN single point, 96 runs: from 8 s (18 atoms, 48 k-points) to 37 s (30 atoms, 72 k-points) on 16 vCPUs (AMD EPYC), summing to 23 min.", "r²SCAN single point, 4 runs (18 atoms, 36 k-points): 22 to 26 s each on 4 vCPUs (AMD EPYC), summing to 96 s.", "phono3py and FourPhonon, phonon Boltzmann transport with three-phonon scattering and randomly sampled four-phonon processes, after a fit of force constants to given forces (3 atoms, 6,137 three-phonon q-points): 4.5 min on 16 vCPUs (AMD EPYC).", "Together these used 7.5 vCPU-hours."]}}